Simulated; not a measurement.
{"formula": "CaIrInGa", "space_group": "Cmc2_1", "property": "relaxed structure and formation energy", "method": {"name": "r²SCAN", "program": "dft", "known_error": "On alloys and other crystals with few anions or none in our tests, it missed measured formation enthalpies by 0.05 eV per atom and volumes by 1.5% on average. Its competing phases and elements may have used any of our builds. Put on one zero, their energies agreed within 0.13 meV per atom in nine of ten, but about one magnetic run in fifty ended in another state."}, "notes": ["A learned potential took the relaxation's first steps, and DFT finished it. No distortion of lower symmetry was looked for, except any that an order of spins or orbitals brings, so the crystal may be unstable against one.", "The values with spin–orbit coupling rest on a further run, with no atom moved. All the others leave it out.", "The hull is built from a list of measured and predicted phases of these elements, in the same method. Most of those were relaxed by a learned potential and then loosely by DFT, which in a few left the potential's cell as it was.", "In our tests the cohesive energies of 22 transition metals missed by 0.4 eV per atom on average, and a compound carries its elements' errors in proportion.", "The states at the Fermi level are averaged over about 0.1 eV.", "The formation energy is relative to fcc Ca, fcc Ir, tetragonal In and α-Ga.", "Our list of phases has no other structure of this formula, so none was compared."], "structure": {"cell": {"a": 4.265, "b": 10.487, "c": 7.396}, "sites": [["Ca", "4a", 0, 0.0703, 0], ["Ir", "4a", 0, 0.2123, 0.474], ["In", "4a", 0, 0.3654, 0.1791], ["Ga", "4a", 0, 0.3332, 0.7843]], "relaxed_in": "r²SCAN", "before_relaxation": {"source": "a calculated one from the Open Quantum Materials Database", "space_group": "Cmc2_1", "cell": {"a": 4.201, "b": 10.531, "c": 7.624}, "sites": [["Ca", "4a", 0, 0.0696, 0], ["Ir", "4a", 0, 0.2145, 0.4774], ["In", "4a", 0, 0.3666, 0.1847], ["Ga", "4a", 0, 0.3369, 0.7864]]}}, "values": {"formation_energy_eV_per_atom": -0.584, "energy_above_hull_meV_per_atom": 51, "cohesive_energy_eV_per_atom": 4.2, "band_gap_eV": 0.0, "states_at_fermi_level_per_eV_per_atom": 0.5, "unenhanced_sommerfeld_coefficient_mJ_per_K2_per_mol_of_atoms": 1.17, "density_g_per_cm3": 8.37, "volume_Å3_per_atom": 20.68, "magnetic_order": "none", "formation_energy_with_spin_orbit_eV_per_atom": -0.577, "band_gap_with_spin_orbit_eV": 0.0, "states_at_fermi_level_with_spin_orbit_per_eV_per_atom": 0.5, "dimensions_of_bonding": 3, "is_polar": true, "nearest_neighbours_Å": {"Ir–Ga": 2.6, "Ir–In": 2.71, "Ca–Ir": 2.97}, "neighbours": {"Ca": "3 Ir (1 at 2.97 and 2 at 3.13 Å), 5 Ga (2 at 3.16, 1 at 3.19 and 2 at 3.64 Å) and 5 In (2 at 3.26, 2 at 3.31 and 1 at 3.37 Å)", "Ir": "3 Ga (2 at 2.60 and 1 at 2.62 Å), 3 In (1 at 2.71 and 2 at 2.74 Å) and 3 Ca (1 at 2.97 and 2 at 3.13 Å)", "In": "3 Ir (1 at 2.71 and 2 at 2.74 Å), 4 Ga (1 at 2.94, 2 at 3.08 and 1 at 3.26 Å) and 5 Ca (2 at 3.26, 2 at 3.31 and 1 at 3.37 Å)", "Ga": "3 Ir (2 at 2.60 and 1 at 2.62 Å), 4 In (1 at 2.94, 2 at 3.08 and 1 at 3.26 Å) and 5 Ca (2 at 3.16, 1 at 3.19 and 2 at 3.64 Å)"}, "shortest_distances_of_other_pairs_Å": {"Ca–Ca": 3.98}, "lowest_mixture_of_other_formulas": [{"formula": "CaIr2Ga2", "space_group": "P4/nmm", "share_of_atoms": 0.625, "formation_energy_eV_per_atom": -0.661, "structure_is_from": "OQMD"}, {"formula": "CaIn2", "space_group": "P6_3/mmc", "share_of_atoms": 0.375, "formation_energy_eV_per_atom": -0.594, "structure_is_from": "the Materials Project"}], "energy_above_that_mixture_meV_per_atom": 51}, "notes_on_the_results": {"notes": ["No lower state came from starting with parallel or opposed spins."]}, "run_times": {"relaxation_and_ground_state": ["The learned potential PET-MAD, first guess at the structure, which DFT may not use (8 atoms): 16 s on 4 vCPUs (Intel Xeon).", "r²SCAN single point, 6 runs (8 atoms): from 10 s (256 k-points, light settings) to 30 s (540 k-points) on 4 vCPUs (AMD EPYC), summing to 2.1 min.", "r²SCAN single point, 5 runs (spin-polarised, light settings): from 11 s (8 atoms, 240 k-points) to 21 s (16 atoms, 128 k-points) on 16 vCPUs (AMD EPYC), summing to 77 s.", "r²SCAN relaxation, 2 runs (8 atoms): 12 s (240 k-points, 6 steps) and 17 s (540 k-points, 5 steps) on 16 vCPUs (AMD EPYC).", "r²SCAN single point with band energies (8 atoms, 300 k-points, bands at 244 k-points): 14 s on 16 vCPUs (AMD EPYC).", "r²SCAN single point with density of states (8 atoms, 108 k-points, 864-point k-mesh for the density of states): 32 s on 4 vCPUs (AMD EPYC).", "r²SCAN+SOC single point with density of states (8 atoms, 108 k-points, 864-point k-mesh for the density of states): 32 s on 16 vCPUs (AMD EPYC).", "Together these used 52 vCPU-minutes."]}}